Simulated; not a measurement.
{"formula": "MgGa3", "space_group": "Pm-3m", "property": "optical response and colour of a metal", "method": {"name": "r²SCAN", "program": "dft", "known_error": "In our tests on 21 metals, its reflectance near 633 nm missed the measured one by 4 percentage points in the median, but by 19 to 28 in copper, TiN and AuAl₂, and in an earlier test by 38 in VN."}, "notes": ["The spectrum is that of independent particles, without local fields or spin–orbit coupling. The free electrons' damping isn't calculated, but taken as 0.1 eV. The transitions between bands are smeared by 0.1 eV, and their lifetimes, which would smooth peaks and dips, are left out.", "A reflectance is a flat surface's at normal incidence, and the colour is that of its mirror reflection in daylight. They and ε are means over polarisations. The film is free-standing and has that mean ε, and the sunlight is AM1.5G. The sphere is far smaller than the wavelength, and a value for a range is a mean over photon energy.", "The lowest plasmon is taken as the first energy at which ε₁ rises through zero with an ε₂ under 2, or under 5 if that zero is sharp. The strongest peak of energy loss can lie far higher. Over 8 eV ε₁ often grazes zero, so the plasmon can be many eV wide, and another zero could have counted. Its energy hasn't been tested against measurement."], "structure": {"cell": {"a": 4.144}, "sites": [["Mg", "1a", 0, 0, 0], ["Ga", "3c", 0, 0.5, 0.5]], "relaxed_in": "r²SCAN", "starting_structure": "a calculated one from the Materials Project"}, "values": {"unscreened_plasma_energy_of_free_electrons_eV": 9.85, "lowest_plasmon_eV": 13.69, "interband_onset_eV": null, "reflectance_percent": {"450 nm": 85, "550 nm": 89, "633 nm": 90, "650 nm": 90}, "permittivity_at_633_nm": {"ε1": -47, "ε2": 18}, "interband_ε2": {"0.5 eV": 146, "0.75 eV": 109, "1 eV": 111, "1.25 eV": 69, "1.5 eV": 38, "2 eV": 16, "3 eV": 8.3, "5 eV": 1.8}, "plasmonic_quality_−ε1/ε2_at_633_nm": 2.6, "colour_CIELAB": {"L*": 95, "a*": 1, "b*": 2, "C*": 2}, "sunlight_absorbed_by_an_opaque_piece_percent": 11, "daylight_through_a_10_nm_film_percent": 12, "absorption_of_a_small_sphere_in_water_um2_per_um3": {"400 to 700 nm": 4.1, "700 to 1350 nm": 0.79}, "mean_interband_ε2_from_800_to_2500_nm": 96}, "ground_state": {"method": "r²SCAN", "program": "dft", "energy_above_hull_meV_per_atom": 78, "magnetic_order": "none"}, "notes_on_the_results": {"notes": ["With the transitions between bands, the lowest plasmon lies at 13.69 eV, where the mean ε₁ rises through zero and ε₂, with the free electrons' part, is 0.06.", "Up to 8 eV, the mean ε₂ of the transitions between bands has a local peak of 164 at 0.6 eV. It is already over 1 at 0.3 eV, the lowest energy that is looked at, so no onset is given. A clear window, in which it stays under 1 just above the plasmon, is looked for only where the plasmon lies under 5 eV.", "The absorption of a small sphere of it in water has no strong, clear peak between 0.5 and 5 eV, but rises to 42 μm² per μm³ by 5 eV. The sphere's plasmon needs ε₁ near −3.5 and a small ε₂."]}, "run_times": {"this_property": ["r²SCAN single point with independent-particle optics (4 atoms, 864 k-points, 49 bands, k·p interpolation between the k-points): 27 s on 4 vCPUs (AMD EPYC)."]}}